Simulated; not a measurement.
{"formula": "Li2O", "space_group": "Fm-3m", "property": "Seebeck coefficient against doping and temperature", "of": {"carriers": "holes"}, "method": {"name": "Boltzmann equation at a constant relaxation time, on HSE06's bands with spin–orbit coupling, as our own script fitted them to its levels and r²SCAN's", "program": "The DFT code and BoltzTraP2 26.3.1", "known_error": "In our only tests with gaps over 1 eV in r²SCAN, on three oxides and TiCoSb, whose gaps reach 2.2 eV, it fell short of all 14 measured coefficients, typically by a third."}, "notes": ["BoltzTraP2 interpolated the bands from 166 k-points that symmetry leaves distinct, and misses further points near the edges by about 1 meV.", "Each mass is that of one parabolic band with as many holes and the same conductivity or Seebeck coefficient.", "While one sign of carrier conducts, the coefficient depends on how the relaxation time changes with energy, and not on its length. The second set of values has scattering in proportion to the density of states, which in doped crystals missed measurements by more, nearly always falling short, and sometimes had the wrong sign.", "Doping only moves the Fermi level in the static crystal's bands, which is crude at 10²¹ per cm³. Phonon drag and polarons are left out, and whether the crystal can be so doped or so heated isn't calculated.", "The remaining notes are on the crystal's structure and ground state.", "The gap in r²SCAN is typically 20 to 30% too narrow, by our tests."], "caution": "Some of these results are doubtful; see the notes after them.", "structure": {"cell": {"a": 4.573}, "sites": [["Li", "8c", 0.25, 0.25, 0.25], ["O", "4a", 0, 0, 0]], "relaxed_in": "r²SCAN", "starting_structure": "a measured one from the Crystallography Open Database"}, "values": {"net_doping_per_cm3": [1e+18, 1e+19, 1e+20, 1e+21], "seebeck_coefficient_microvolt_per_K": {"300 K": [726, 528, 332, 152], "600 K": [818, 620, 422, 230], "900 K": [871, 673, 475, 280]}, "seebeck_coefficient_with_scattering_by_density_of_states_microvolt_per_K": {"300 K": [655, 458, 267, 112], "600 K": [763, 564, 368, 183], "900 K": [817, 619, 421, 229]}, "conductivity_over_relaxation_time_1e18_per_ohm_m_s": {"300 K": [0.013, 0.13, 1.3, 13], "600 K": [0.013, 0.13, 1.3, 12], "900 K": [0.012, 0.12, 1.2, 12]}, "fermi_level_below_the_valence_band_top_eV": {"300 K": [-0.15, -0.09, -0.02, 0.06], "600 K": [-0.35, -0.24, -0.11, 0.02], "900 K": [-0.58, -0.41, -0.23, -0.04]}, "conductivity_mass_in_electron_masses": {"300 K": [2.2, 2.2, 2.2, 2.2], "600 K": [2.2, 2.2, 2.3, 2.3], "900 K": [2.3, 2.3, 2.3, 2.3]}, "seebeck_mass_in_electron_masses": {"300 K": [6.1, 6.1, 6.1, 6.3], "600 K": [6.2, 6.2, 6.2, 6.2], "900 K": [6.2, 6.2, 6.2, 6.2]}, "highest_power_factor_over_relaxation_time_1e10_W_per_m_K2_s": {"300 K": 30, "600 K": 66, "900 K": 94}, "doping_at_that_power_factor_per_cm3": {"300 K": 1e+21, "600 K": 1e+21, "900 K": 1e+21}, "seebeck_coefficient_at_that_power_factor_microvolt_per_K": {"300 K": 152, "600 K": 230, "900 K": 280}, "gap_of_these_bands_eV": 6.64}, "ground_state": {"method": "r²SCAN", "program": "dft", "energy_above_hull_meV_per_atom": 0, "magnetic_order": "none"}, "notes_on_the_results": {"notes": ["The bands are r²SCAN's, corrected by a fit to HSE06's own levels at 64 k-points. Near the edges the fit misses a point that is left out of it by about 1 meV, on average.", "The bands have a gap of 6.64 eV, against a gap of 5.76 eV in r²SCAN with spin–orbit coupling.", "Within 0.3 eV of their top, the valence bands have maxima at Γ (one valley, shared by 2 bands) and at Γ (one valley, 0.04 eV lower).", "The highest power factor is sought among the dopings of 10¹⁷ to 10²¹ per cm³ that give the coefficient the carriers' own sign, and leave the Fermi level within 0.5 eV of the gap. At 300, 600 and 900 K it is still rising at one of those limits."]}, "run_times": {"this_property": ["r²SCAN+SOC single point with band energies, 4 runs (3 atoms, 7×7×7 k-mesh): from 3 s (bands at 29 k-points) to 5 s (bands at 101 k-points) on 4 vCPUs, summing to 15 s.", "Gaussian-process model of a hybrid's correction to the bands, 3 runs: 1 s each on 4 vCPUs (Intel Xeon), summing to 3 s.", "HSE06+SOC single point with band energies, 2 runs (3 atoms, 6×6×6 k-mesh, light settings): 33 s (bands at 20 k-points) and 2.0 min (bands at 28 k-points) on 16 vCPUs (AMD EPYC).", "BoltzTraP2, band interpolation and Boltzmann transport (3 atoms, 4 bands, 166 irreducible k-points): 11 s on 4 vCPUs (Intel Xeon).", "BoltzTraP2, band interpolation and search for valleys (3 atoms, 4 bands, 166 irreducible k-points): 7 s on 4 vCPUs (Intel Xeon).", "Together these used 43 vCPU-minutes."]}}